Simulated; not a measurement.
{"formula": "Ni2Pt5Ge", "space_group": "Pbam", "property": "magnetic ground state among collinear orders", "method": {"name": "r²SCAN", "program": "dft", "known_error": "On metals of V to Ni other than oxides and halides in our tests, it told rightly whether a magnet has a net moment or is an antiferromagnet in 82 of 96, made strong magnets' net moments 14% too large on average, and gave moments to 13 of 22 that have no magnetic order. Its competing phases and elements may have used any of our builds. Put on one zero, their energies agreed within 0.13 meV per atom in nine of ten, but about one magnetic run in fifty ended in another state."}, "notes": ["The moments are spins alone, and a site's is that within a sphere whose radius is about 0.4 of its atom's shortest bond.", "A label such as Pt2 counts that element's sites, in the structure's order.", "The values with spin–orbit coupling rest on a further run, with no atom moved and the spins started along c. All the others leave it out.", "Plain r²SCAN's moments in the antiferromagnetic metals that we tested were about right where the measured ones are large, but 1 to 2 μB too high where those are about 2 μB or less. Plain r²SCAN also gives moments, small or large, to many metals that have no magnetic order."], "caution": "Some of these results are doubtful; see the notes after them.", "structure": {"cell": {"a": 5.45, "b": 10.542, "c": 3.955}, "sites": [["Ni", "4g", 0.1949, 0.1372, 0], ["Pt", "2b", 0, 0, 0.5], ["Pt", "4g", 0.2066, 0.3909, 0], ["Pt", "4h", 0.0604, 0.738, 0.5], ["Ge", "2d", 0, 0.5, 0.5]], "relaxed_in": "r²SCAN", "starting_structure": "a calculated one from the Alexandria database"}, "values": {"magnetic_order": "antiferromagnetic", "kind_of_order_is_decided_in_this_method": true, "net_moment_μB_per_formula_unit": 0.0, "site_moments_μB": {"Ni": [1.06, -1.06], "Pt2": [0.06, -0.06, 0.02, -0.02], "Pt3": [0.12, -0.12]}, "with_spin_orbit": {"sizes_of_spin_moments_μB": {"Ni": 1.0}}, "without_it_on_the_same_k_points": {"sizes_of_spin_moments_μB": {"Ni": 1.06}}, "list_of_orders": [{"order": "the ground state's order (spins opposed in half of the Ni–Ni pairs at 3.59 Å, all at 3.61 Å and none at 3.96 Å)", "energy_meV_per_magnetic_atom": -15.7}, {"order": "spins opposed in none of the Ni–Ni pairs at 3.59 Å, all at 3.61 Å and none at 3.96 Å", "energy_meV_per_magnetic_atom": -2.1}, {"order": "spins opposed in none of the Ni–Ni pairs at 3.59 Å, none at 3.61 Å and all at 3.96 Å", "energy_meV_per_magnetic_atom": -1.5}, {"order": "parallel spins", "energy_meV_per_magnetic_atom": 0}, {"order": "spins opposed in all of the Ni–Ni pairs at 3.59 Å, all at 3.61 Å and none at 3.96 Å", "energy_meV_per_magnetic_atom": 2.6}]}, "ground_state": {"method": "r²SCAN", "program": "dft", "energy_above_hull_meV_per_atom": 34}, "notes_on_the_results": {"notes": ["By their coarse meshes of k-points, the list's energies can be several meV off.", "Spins are opposed in all of the Ni–Ni pairs at 3.59 Å and in half at 3.62 Å.", "This is the lowest state found from 14 collinear starts. The list's distances and energies, per Ni, are from rougher runs with fewer k-points, on the structure relaxed from parallel spins. With the two compared states relaxed and with the full k-points, this state lies 21 meV per Ni below parallel spins. The list leaves out further states, from +0.8 up."]}}